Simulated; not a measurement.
{"formula": "CoGa2O4", "space_group": "Imma", "property": "relaxed structure and ground state", "method": {"name": "r²SCAN+D4", "program": "dft", "in_general": "The crystal is relaxed with density functional theory in a plane-wave PAW code, using r²SCAN+D4, with spin. That is r²SCAN, a meta-GGA functional, with the D4 correction for dispersion forces. DFT starts from a learned potential's guess (PET-MAD or PET-OMat) where that lies near the starting structure, and from the starting structure too where the guess goes far. A few collinear magnetic orders are tried wherever a moment survives, and the relaxation keeps the starting symmetry unless such an order lowers it. All this is at 0 K, for perfectly ordered crystals, without zero-point energy, spin–orbit coupling or a Hubbard U. D4 adds an attraction between pairs of atoms, whose strength goes by their elements, their numbers of neighbours and their estimated charges, and a term for triples. For many elements the pairs' strength can change abruptly with the number of neighbours, which put steps of up to 40 meV per atom in the energies of their measured crystals as we scaled the cells. Such steps turned up with Be, Na, Mg, K, Ca, Cr, Mn, Fe, Co, Ni, Rb, Sr, Tc, Ru, Pd, In, Sn, Cs, Ba, Eu, Re, Os, Tl and Pb, though seldom with some of them. Smaller ones, of up to about 7 meV per atom, also turned up with some of the other elements, most often Mo and W.", "caveats": ["The real crystal is a cubic spinel with somewhat over half its Co on octahedral sites, mixed with Ga, and the rest on tetrahedral ones. This is an ordered model with all of it on octahedral sites, in Imma, whose a and b axes lie at 45° to the cube's."]}, "notes": ["The dispersion term of r²SCAN+D4 can change abruptly with an atom's number of neighbours. As we scaled measured crystals' cells, this put steps of up to 9 meV per atom in the energies of some with Co. We didn't check this crystal or its elements' references for such a step. One could make its cell and energy wrong."], "caution": "Some of these results are doubtful; see the notes after them.", "values": {"volume_Å3_per_atom": 10.17, "density_g_per_cm3": 6.12, "formation_energy_eV_per_atom": -1.869, "band_gap_eV": 0.87, "least_direct_gap_eV": 0.87, "magnetic_order": "antiferromagnetic", "net_spin_moment_μB_per_formula_unit": 0.0, "largest_atomic_spin_moment_μB": 2.53}, "structure": {"cell": {"a": 5.763, "b": 5.912, "c": 8.356}, "sites": [["Co", "4c", 0.25, 0.25, 0.25], ["Ga", "4a", 0, 0, 0], ["Ga", "4e", 0, 0.25, 0.6344], ["O", "8h", 0, 0.0049, 0.2349], ["O", "8i", 0.2352, 0.25, 0.998]], "relaxed_in": "r²SCAN+D4", "starting_structure": "a calculated one from the Alexandria database", "before_relaxation": {"space_group": "Imma", "cell": {"a": 5.86, "b": 6.003, "c": 8.452}, "sites": [["Co", "4c", 0.25, 0.25, 0.25], ["Ga", "4a", 0, 0, 0], ["Ga", "4e", 0, 0.25, 0.6348], ["O", "8h", 0, 0.0065, 0.2361], ["O", "8i", 0.2352, 0.25, 0.9984]]}}, "notes_on_the_results": {"notes": ["Relaxed CoGa₂O₄: space group Imma, 14 atoms in the primitive cell, 10.17 Å³ per atom, 6.12 g/cm³", "Neighbours: Co has 6 O (4 at 2.05 and 2 at 2.11 Å) [CoO₆ octahedron, angles 85 to 95°]. Ga1 has 6 O (2 at 1.96 and 4 at 2.01 Å) [GaO₆ octahedron, angles 85 to 95°]. Ga2 has 4 O (2 at 1.86 and 2 at 1.89 Å) [GaO₄ tetrahedron]. O1 has 2 Ga at 1.86 and 1.96 Å and 2 Co at 2.05 Å. O2 has 3 Ga (1 at 1.89 and 2 at 2.01 Å) and 1 Co at 2.11 Å. The shortest Co–Co distance is 2.88 Å, Co–Ga 2.94 Å and Ga–Ga 2.96 Å.", "Formation energy: −1.869 eV per atom, from ferromagnetic fcc Co (space group Fm-3m; r²SCAN+D4 puts this form 26 meV per atom lower than hcp Co), α-Ga (space group Cmce) and O₂ molecules.", "Magnetism: antiferromagnetic, with no net moment. Spins are opposed in all of the Co–Co pairs at 2.88 Å. The spins form alternating (100) layers, 2.9 Å apart. The moments within atomic spheres, whose radii are about 0.4 of each atom's shortest bond and so grow with it, are Co ±2.53, O2 ±0.03 μB.", "This is the lowest state found from nine collinear starts. On the structure relaxed from parallel spins, rougher runs with fewer k-points give the states these energies in meV per Co, by the share of Co–Co pairs that are opposed: this order (all at 2.85 Å and none at 5.12 Å), −14.1; all at 2.85 Å and half at 5.12 Å, −12.4; all at 2.85 Å and all at 5.12 Å, −5.6; parallel, 0. With each relaxed and with the full k-points, this state lies 255 meV per Co below parallel spins. The list leaves out further states, from +23 up.", "Parallel spins stay a metal, where this order has a gap. They may have missed a filling of the orbitals that would give them one too, so the difference between the two may not be a coupling of the spins, and isn't counted as one.", "Band gap (r²SCAN+D4): 0.87 eV, direct. That is in the zone of the magnetic cell, which is twice as large as the crystal's primitive cell and folds its bands."], "on_the_method": {"caveats": ["Parallel spins stay a metal, where this order has a gap. They may have missed a filling of the orbitals that would give them one too, so the difference between the two may not be a coupling of the spins, and isn't counted as one."]}}, "run_times": {"this_calculation": ["The learned potential PET-OMat, first guess at the structure, which DFT may not use (14 atoms): 7 s on 4 vCPUs (AMD EPYC).", "r²SCAN+D4 single point, 5 runs (14 atoms): from 5 s (5×5×5 k-mesh, light settings) to 21 s (5×5×5 k-mesh, spin-polarised, light settings) on 4 vCPUs (AMD EPYC), summing to 78 s.", "r²SCAN+D4 single point, 8 runs (spin-polarised): from 12 s (28 atoms, 64 k-points, light settings) to 72 s (28 atoms, 300 k-points) on 16 vCPUs, summing to 3.4 min.", "r²SCAN+D4 relaxation, 2 runs (300 k-points, spin-polarised): 2.1 min (14 atoms, 8 steps) and 5.6 min (28 atoms, 9 steps) on 16 vCPUs.", "r²SCAN+D4 single point with band energies, 2 runs (28 atoms, 300 k-points, spin-polarised): 59 s (bands at 4 k-points) and 79 s (bands at 107 k-points) on 16 vCPUs (AMD EPYC).", "Together these used 3.6 vCPU-hours."]}}